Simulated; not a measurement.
{"formula": "MgIn2Bi", "space_group": "P4/mmm", "property": "Bader charges", "method": {"name": "r²SCAN+rVV10, with Bader's analysis of the density", "program": "our DFT code", "known_error": "In our tests on over 100 crystals, our DFT code's and VASP's mean charges of an element differed by 0.01 e in the median, and by about 0.3 e at most, in perchlorates, where our DFT code's match a calculation with all the electrons."}, "notes": ["A Bader charge is not an oxidation state: in a salt it's usually smaller, and in an alloy it also counts how the atoms share the space.", "Our own script averages the atoms' charges, and gives any maximum of the density on a bond between two like atoms of a non-metal or metalloid to those atoms.", "Electrons between the atoms, as in an electride, count as an atom's unless the density has a maximum there.", "The values leave out spin–orbit coupling."], "structure": {"cell": {"a": 4.409, "c": 5.389}, "sites": [["Mg", "1a", 0, 0, 0], ["In", "2e", 0, 0.5, 0.5], ["Bi", "1c", 0.5, 0.5, 0]], "relaxed_in": "r²SCAN+rVV10", "starting_structure": "a calculated one from the Alexandria database"}, "values": {"mean_charges_e": {"Mg": 1.43, "In": -0.13, "Bi": -1.16}, "mean_basin_volumes_Å3": {"Mg": 9.1, "In": 27.8, "Bi": 40.1}}, "ground_state": {"method": "r²SCAN+rVV10", "program": "our DFT code", "energy_above_hull_meV_per_atom": 92, "magnetic_order": "none"}, "run_times": {"this_property": ["Our DFT code, r²SCAN+rVV10 single point with Bader charges (4 atoms, 2,016 k-points): 17 s on 4 vCPUs (AMD EPYC)."]}}